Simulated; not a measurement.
{"formula": "CrPO4", "space_group": "Imma", "property": "dielectric response", "method": {"name": "r²SCAN+U (U = 1 eV on Cr) finite displacements for the vibrations and the Born charges, by forces and Berry phases, and HSE06 perturbation theory for the electronic permittivity, at 0 K, in its magnetic order", "program": "dft", "known_error": "In our tests of this method on magnetic insulators in which HSE06 gave a value, most of them with a U, the electronic permittivity was typically 5% from the measured one (12 crystals, whose mean errors reached 10%), and the static one typically 7% (15, many measured at room temperature, whose mean errors reached 21%)."}, "notes": ["Perturbation theory here doesn't take r²SCAN with spin, so the electronic permittivity is HSE06's, on the same structure.", "The indices and the reflectance, at normal incidence, hold well below the gap and above the vibrations, and the polarisability is by Clausius and Mossotti's relation. A single permittivity is a mean over directions, and the single index and the reflectance follow from the mean electronic permittivity. The principal indices are listed lowest first, and the birefringence is their spread.", "Tensors have x along a and y in the plane of a and b, and a Born tensor is that of the atom at its site's listed position, with a row for each direction of the field. An element's sites are numbered in the structure's order.", "The listed frequencies are harmonic, at Γ and transverse, with each degenerate set given once. Stability away from Γ wasn't calculated.", "The remaining notes are on the crystal's structure and ground state.", "In our tests on oxides, the gap in r²SCAN with a U missed measured ones by 0.5 eV on average, and was about as often too wide as too narrow.", "r²SCAN+U can choose the wrong magnetic order, or give one to a crystal that really has none."], "structure": {"cell": {"a": 10.451, "b": 12.935, "c": 6.316}, "sites": [["Cr", "4a", 0, 0, 0], ["Cr", "8g", 0.25, 0.1343, 0.25], ["P", "4e", 0, 0.25, 0.0823], ["P", "8g", 0.25, 0.5732, 0.25], ["O", "8h", 0, 0.1506, 0.9563], ["O", "8i", 0.1223, 0.25, 0.2271], ["O", "16j", 0.1389, 0.0096, 0.2151], ["O", "16j", 0.224, 0.1362, 0.5557]], "relaxed_in": "r²SCAN+U (U = 1 eV on Cr)", "starting_structure": "a measured one from the Crystallography Open Database"}, "values": {"static_permittivity": 6.2, "electronic_permittivity": 3.16, "ionic_permittivity": 3.04, "refractive_index": 1.78, "principal_refractive_indices": [1.733, 1.782, 1.814], "birefringence": 0.081, "reflectance_below_the_gap": 0.078, "electronic_polarisability_Å3_per_formula_unit": 7.11, "static_permittivity_tensor": [[6.46, 0, 0], [0, 6.19, 0], [0, 0, 5.95]], "electronic_permittivity_tensor": [[3.01, 0, 0], [0, 3.29, 0], [0, 0, 3.18]], "born_charges_e": [{"site": "Cr1", "mean": 3.5, "tensor": [[4.39, 0, 0], [0, 3.38, 0.22], [0, 0.42, 2.74]]}, {"site": "Cr2", "mean": 3.3, "tensor": [[2.41, 0, 0.24], [0, 3.72, 0], [0.26, 0, 3.78]]}, {"site": "P1", "mean": 4.14, "tensor": [[4.89, 0, 0], [0, 4.55, 0], [0, 0, 2.97]]}, {"site": "P2", "mean": 3.81, "tensor": [[3.04, 0, 0.27], [0, 3.69, 0], [0.27, 0, 4.7]]}, {"site": "O1", "mean": -1.86, "tensor": [[-1.3, 0, 0], [0, -3.23, -0.73], [0, -0.57, -1.06]]}, {"site": "O2", "mean": -1.95, "tensor": [[-2.67, 0, -0.85], [0, -2.12, 0], [-0.7, 0, -1.07]]}, {"site": "O3", "mean": -1.79, "tensor": [[-2.21, 0.15, -0.75], [0, -1.76, -0.1], [-0.86, 0.01, -1.39]]}, {"site": "O4", "mean": -1.77, "tensor": [[-0.85, 0, 0.04], [0.07, -1.25, 0.59], [-0.02, 0.74, -3.22]]}], "infrared_active_frequencies_cm-1": [144, 162, 176, 184, 216, 226, 232, 242, 265, 271, 279, 288, 296, 312, 349, 361, 373, 410, 426, 435, 446, 455, 457, 457, 535, 543, 555, 577, 584, 600, 621, 636, 696, 829, 834, 903, 914, 931, 1046, 1126, 1145, 1171, 1178], "permittivity_that_each_adds": [0.01, 0.0, 0.0, 0.02, 0.0, 0.0, 0.01, 0.0, 0.0, 0.03, 0.43, 0.01, 0.01, 0.01, 0.0, 0.14, 0.06, 0.05, 0.09, 0.0, 0.42, 0.2, 0.0, 0.27, 0.01, 0.11, 0.02, 0.09, 0.02, 0.0, 0.0, 0.19, 0.03, 0.15, 0.03, 0.05, 0.16, 0.05, 0.02, 0.14, 0.01, 0.2, 0.0], "other_optical_frequencies_cm-1": [97, 142, 143, 157, 162, 173, 198, 232, 233, 236, 236, 245, 254, 256, 258, 268, 270, 315, 315, 331, 334, 349, 351, 355, 360, 405, 413, 422, 423, 425, 441, 454, 461, 520, 529, 536, 538, 542, 561, 568, 573, 576, 598, 599, 627, 678, 682, 691, 839, 894, 904, 906, 923, 947, 964, 1071, 1114, 1135, 1158, 1168, 1172, 1191], "highest_polar_longitudinal_frequency_cm-1": 1295}, "ground_state": {"method": "r²SCAN+U", "program": "dft", "energy_above_hull_meV_per_atom": 0, "magnetic_order": "antiferromagnetic"}, "notes_on_the_results": {"notes": ["Of the 3.04 that the ions add to the mean permittivity, 0.43 comes from the vibration at 279 cm⁻¹ (kinetic energy 52% O and 46% Cr), 0.42 from that at 446 cm⁻¹ (51% Cr, 32% O and 16% P) and 0.27 from that at 457 cm⁻¹ (49% O and 46% Cr). The polar vibrations' mean frequency, weighted by what each adds and taken over inverse squares, is 448 cm⁻¹. That leaves out those under 279 cm⁻¹, which together add only 0.07.", "The lowest optical vibration's kinetic energy is 45% O, 33% Cr and 22% P, and the highest one's 57% O and 43% P.", "The structure's symmetry forbids piezoelectricity.", "For comparison, the crystal was relaxed again and calculated wholly in PBEsol, with a U of 2.8 eV on Cr. Its volume there is 0.2% smaller. Its gap on the k-mesh is then 2.37 eV. That gives a mean electronic permittivity of 3.70 and a static one of 6.77, with the lowest vibration at 95 cm⁻¹. That relaxation, and any run in PBEsol with phonons or Berry phases, count in this record's times, but not in its values."]}, "run_times": {"this_property": ["r²SCAN+U finite-difference Γ-point phonons with their ground state (72 atoms, 24 k-points, spin-polarised): 29 min on 16 vCPUs (AMD EPYC).", "r²SCAN+U single point with Berry-phase polarisation, 32 runs (72 atoms, 45 k-points, spin-polarised): 7.4 to 28 min each on 16 vCPUs (AMD EPYC), summing to 12 h.", "HSE06 single point (72 atoms, 8 k-points, spin-polarised): 2.4 min on 16 vCPUs (AMD EPYC).", "HSE06 DFPT permittivity and Born charges with their ground state (72 atoms, 8 k-points, further k-points of its own for the field's response, spin-polarised): 21 min on 32 vCPUs (AMD EPYC).", "PBEsol+U single point, 2 runs (72 atoms, spin-polarised): 19 s (12 k-points) and 42 s (54 k-points) on 16 vCPUs (AMD EPYC).", "PBEsol+U relaxation (72 atoms, 12 k-points, spin-polarised, 6 steps): 37 s on 16 vCPUs (AMD EPYC).", "PBEsol+U single point with band energies, 2 runs (72 atoms, 54 k-points, spin-polarised): 50 s (bands at 12 k-points) and 93 s (bands at 41 k-points) on 16 vCPUs (AMD EPYC).", "PBEsol+U DFPT Γ-point phonons, permittivity and Born charges with their ground state (72 atoms, 24 k-points, further k-points of its own for the field's response, spin-polarised): 20 min on 16 vCPUs (AMD EPYC).", "Together these used 211 vCPU-hours."]}}